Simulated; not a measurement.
{"formula": "CuSbS", "space_group": "Pnma", "property": "Mössbauer parameters", "of": {"nucleus": "121Sb"}, "method": {"name": "r²SCAN", "program": "dft", "known_error": "In our tests its isomer shifts missed 16 measured ones by 0.5 mm/s on average, and its quadrupole couplings missed 83 measured ones of various elements, three of them Sb's, by 10% in the median."}, "notes": ["The parameters are for atoms at rest. Velocities are for the γ ray of 37.13 keV. The coupling is eQVzz, for the ground level's tabulated quadrupole moment Q of −543 mb (Stone, IAEA, INDC(NDS)-0833, 2021).", "The isomer shift is against InSb, from the density at the nucleus by a straight line that is fitted to the measured shifts of 16 sites. In our tests that line put InSb itself at +0.47 mm/s, and not at zero. How well it ranks similar crystals hasn't been tested.", "Spin–orbit coupling is left out, which can move the gradients at and beside Sb. In our tests it moved some heavy elements' by next to nothing, and Bi's in Bi₂Se₃ by over half.", "The remaining notes are on the crystal's structure and ground state.", "r²SCAN puts Cu's and Ag's filled d levels too high, so such a compound's gap is typically 0.6 to 1.1 eV too narrow, and can close."], "structure": {"cell": {"a": 11.939, "b": 3.996, "c": 5.652}, "sites": [["Cu", "4c", 0.1869, 0.25, 0.0387], ["Sb", "4c", 0.0138, 0.25, 0.3227], ["S", "4c", 0.3191, 0.25, 0.3308]], "relaxed_in": "r²SCAN", "starting_structure": "a calculated one from the Alexandria database"}, "values": {"sites": {"Sb": {"isomer_shift_mm_per_s": -1.99, "quadrupole_coupling_mm_per_s": -11.08, "Vzz_1e21_V_per_m2": 25.3, "asymmetry": 0.67, "Vzz_axis": "at 16° to its shortest bond (to S)"}}}, "ground_state": {"method": "r²SCAN", "program": "dft", "energy_above_hull_meV_per_atom": 39, "magnetic_order": "none"}, "notes_on_the_results": {"notes": ["By Löwdin's projections, Sb's valence shell holds 1.75 s and 3.05 p electrons, of which the p orbital along the axis of Vzz holds 0.80 electrons, and the two across it 1.12 each on average. These counts move charge from anions to cations, so they compare only between sites with like neighbours, and to about 0.03 electron. In our tests such counts followed large changes of a gradient, but not always those of about 10%. In a few test crystals an s electron was worth about −19 mm/s of shift, and a p electron +1."]}, "run_times": {"this_property": ["r²SCAN single point with electric field gradients, 2 runs (12 atoms): 12 s (324 k-points) and 15 s (672 k-points) on 16 vCPUs (AMD EPYC).", "r²SCAN single point (12 atoms, 324 k-points): 13 s on 16 vCPUs (AMD EPYC).", "Together these used 11 vCPU-minutes."]}}